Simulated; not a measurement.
{"material": "amorphous SiO₂/largely crystalline HfO₂ with an oxide layer of 50% Ag and 50% Ge", "family": "dipole layers between amorphous silica and largely crystalline hafnia", "design": {"dopant": "Ag", "codopant": "Ge", "share": 50}, "added_cations_1e14_per_cm2": {"Ag": 3.63, "Ge": 3.63}, "method": "Learned potentials made this structure. NEP89 quenched the two films, and PET-MAD relaxed them, and then, with every mass set to 25 u, melted the middle of the stack at 5000 K, held it at 3200 K for 4.5 ps, cooled it to 1400 K in 9 ps and then to 100 K, and relaxed it. r²SCAN at 500 eV (PAW, Γ point, dipole correction) then relaxed it for up to 12 steps, towards 0.12 eV/Å. Atoms tagged 0 stayed where the potentials put them, and those tagged 2 moved as one body. The undoped stacks' and crystalline oxides' values were calculated beforehand in the DFT code, with the same PAW files. A threshold shift is the vacuum step of a blank, which is the same stack with a layer of HfO₂, less this stack's.", "check_against_measurements": "This method missed its check: for six elements, differences between mean shifts were 0.32 V off, where 0.25 was allowed and predicting no change gives 0.44. That supports a large change's direction, and not its size. The other quantities are unchecked. No measured shift was compared for Ag. No measured shift was compared for Ge.", "limits": "There is no silicon channel, gate metal or fixed charge, and the layer was put at the interface by hand. The potentials have no explicit long-range electrostatics. PET-MAD's energies favour large dipoles more than r²SCAN's do, so it probably exaggerates differences between layers. The slab's free faces can set its gap. The melt's height is fixed by an assumed volume for each oxide, which the added thickness mostly repeats.", "note": "This is one small glass. Its step scatters from glass to glass by 0.6 to 1.2 V, depending on the layer, so only the mean of many is a prediction. A state's shares are as the DFT code divides it among the atoms, and another division would give other shares.", "zero_of_the_shifts": "The blank only adds HfO₂ to HfO₂, which should shift nothing, yet its vacuum step lies 0.26 ± 0.05 V from that of the stack with no layer, for an unknown cause. So the zero of these shifts is unsure by about that much, and those from the blank were mostly more negative than the measured ones.", "threshold_shift_of_all_cells_V": {"mean": -0.768, "standard_error": 0.079, "cells": 123, "mean_from_the_stack_with_no_layer": -0.512}, "left_out_of_the_mean_because": "the gap was under 0.2 eV", "r2SCAN": {"vacuum_step_hafnia_less_silica_eV": -0.726, "slab_gap_eV": 0.01, "highest_filled_state_shares": {"O": 0.61, "Si": 0.01, "Hf": 0.03, "Ge": 0.01, "Ag": 0.35}, "lowest_empty_state_shares": {"O": 0.52, "Si": 0.02, "Hf": 0.02, "Ge": 0.09, "Ag": 0.36}, "threshold_shift_V": -0.949, "largest_force_left_eV_per_angstrom": 0.102, "dopants": {"Ag": {"effective_coordination_number": 2.33, "oxygen_bond_angstrom": 2.186, "share_of_its_oxygens_on_Si": 0.6, "share_of_its_oxygens_on_Hf": 0.6}, "Ge": {"effective_coordination_number": 3.64, "oxygen_bond_angstrom": 1.789, "share_of_its_oxygens_on_Si": 0.6, "share_of_its_oxygens_on_Hf": 0.53}}, "Si_O_Si_bridges": 38, "oxygens_on_one_Si": 21, "O_O_bonds": 0}, "structure_from_the_learned_potentials": {"cell_angstrom": [10.5, 10.5, 29.0], "elements": "O O O Si O O O Si Si Si O O O O Si O O O O O O O O O O Si Si O O O Si Si O Si O O Si O O O Si Si Si O Si O O Si O O O O O O O O Si O Si O O Si Si O Si O Si Si O Si O O O Hf O O Hf O O Hf O O O Hf O O Hf Hf Hf O O Hf Hf O O O Hf Hf O O O O O O O Hf O Hf Hf Hf O O O O O O O Hf O O Hf O O Hf O Hf O O O Hf Hf O Hf O O O O O O O O Hf Hf O O Ge O O Ag Ge O Ge Ag O O O O Ag O Ge Ag O", "tags": "100111011010110110000010100110101110001000001010011100100010110000110111221221111112122221112211212222122111121212221111221121111111212112222121111111111111111111", "positions_angstrom": [[4.256, 1.127, 13.268], [8.244, 7.063, 5.235], [1.873, 1.411, 7.054], [0.17, 1.541, 12.256], [9.563, 2.157, 13.334], [2.538, 6.173, 10.179], [1.326, 9.439, 7.323], [8.804, 7.054, 12.256], [9.721, 2.65, 9.668], [7.905, 9.722, 8.53], [8.454, 1.705, 18.729], [9.821, 8.393, 6.513], [7.547, 7.897, 11.588], [1.69, 1.676, 12.886], [4.308, 3.884, 6.444], [2.363, 9.607, 12.944], [6.049, 2.599, 9.525], [9.495, 9.501, 8.86], [7.973, 9.884, 5.32], [5.726, 4.216, 5.72], [7.394, 2.097, 5.587], [3.8, 10.243, 7.548], [2.048, 7.038, 17.209], [7.485, 3.846, 7.637], [7.35, 5.84, 9.351], [7.238, 3.66, 6.024], [0.405, 1.994, 6.804], [0.263, 2.424, 10.88], [8.563, 5.537, 12.71], [1.698, 5.361, 7.79], [3.29, 5.375, 11.377], [2.68, 9.256, 8.171], [4.004, 4.056, 10.668], [2.735, 0.582, 13.472], [8.44, 1.793, 10.104], [7.784, 0.582, 7.65], [1.443, 4.853, 6.26], [3.001, 4.612, 5.749], [1.27, 9.577, 16.886], [8.394, 4.509, 5.245], [8.338, 4.94, 8.495], [3.43, 1.327, 7.444], [1.965, 6.646, 8.729], [0.536, 7.417, 8.786], [6.91, 1.37, 10.169], [4.382, 4.26, 8.047], [9.408, 4.214, 9.488], [0.031, 8.687, 7.916], [7.431, 8.528, 7.492], [2.464, 9.572, 9.718], [1.076, 7.108, 14.018], [6.414, 1.391, 11.668], [0.649, 3.451, 6.167], [0.347, 5.81, 5.456], [6.897, 10.247, 9.714], [4.195, 2.248, 6.356], [9.213, 5.822, 5.772], [9.158, 5.789, 7.398], [4.951, 6.543, 13.641], [9.852, 1.128, 5.923], [2.274, 5.052, 12.614], [1.14, 0.213, 15.816], [8.248, 0.815, 6.096], [3.086, 7.684, 8.111], [8.273, 8.459, 6.077], [10.147, 2.132, 8.199], [1.493, 5.546, 14.006], [4.575, 3.251, 9.349], [3.798, 1.894, 8.916], [5.909, 0.83, 13.077], [0.22, 4.608, 14.328], [4.47, 6.303, 12.085], [9.2, 0.967, 21.489], [5.276, 9.803, 22.19], [5.314, 5.046, 14.281], [4.002, 2.661, 23.387], [5.475, 6.124, 21.877], [5.327, 9.516, 20.051], [9.509, 7.844, 21.014], [8.948, 3.581, 19.198], [9.906, 5.559, 19.862], [7.243, 0.043, 13.955], [2.356, 4.256, 18.454], [2.896, 7.686, 23.134], [8.409, 2.7, 15.584], [1.108, 4.337, 21.694], [5.369, 2.591, 21.847], [7.83, 0.924, 23.025], [0.438, 6.333, 21.677], [0.097, 10.22, 14.645], [5.291, 4.034, 17.457], [3.876, 0.35, 19.456], [2.656, 4.34, 22.997], [3.456, 9.641, 23.582], [8.888, 3.639, 21.203], [7.164, 6.902, 20.803], [0.037, 2.535, 21.954], [1.617, 8.74, 18.612], [6.075, 8.072, 22.679], [6.924, 5.911, 23.374], [3.862, 4.244, 21.352], [6.39, 4.309, 21.47], [7.752, 5.068, 18.514], [8.79, 9.445, 22.988], [1.201, 8.282, 22.224], [0.475, 8.834, 12.96], [3.685, 9.04, 18.179], [5.132, 7.849, 18.894], [8.855, 4.158, 14.216], [8.051, 7.546, 22.549], [6.834, 7.36, 17.902], [9.198, 2.594, 23.507], [4.866, 2.347, 19.742], [1.525, 2.67, 23.559], [1.626, 6.095, 23.438], [1.18, 0.678, 22.019], [7.941, 9.193, 19.252], [8.452, 7.163, 19.226], [7.894, 5.346, 15.537], [4.894, 6.016, 19.676], [10.287, 9.774, 21.426], [3.929, 7.714, 21.476], [2.244, 9.98, 20.022], [6.562, 5.519, 16.959], [6.213, 10.481, 23.765], [4.24, 4.152, 19.186], [1.516, 6.988, 19.808], [2.904, 1.506, 18.062], [10.331, 4.062, 17.705], [0.786, 5.789, 18.332], [8.841, 0.94, 15.05], [6.272, 2.392, 13.871], [7.962, 4.237, 22.872], [0.455, 1.561, 16.426], [6.493, 0.862, 21.46], [10.373, 9.987, 19.297], [3.782, 7.298, 14.494], [6.723, 2.676, 23.355], [9.354, 5.97, 22.885], [3.879, 0.864, 21.511], [4.081, 5.952, 23.396], [1.18, 2.552, 18.075], [2.755, 1.06, 23.158], [4.711, 6.631, 16.976], [6.271, 7.416, 13.933], [3.251, 6.605, 16.025], [10.005, 7.311, 17.863], [8.686, 10.334, 16.727], [4.091, 9.449, 10.981], [8.796, 10.489, 18.483], [10.235, 7.485, 11.664], [7.035, 8.766, 13.075], [9.322, 7.674, 15.797], [0.325, 2.505, 19.804], [10.315, 10.488, 12.011], [8.811, 8.2, 13.638], [2.577, 0.593, 15.125], [5.558, 6.879, 8.932], [5.587, 9.691, 12.552], [4.936, 3.317, 14.476], [3.831, 2.368, 16.338], [2.487, 5.175, 15.304]]}, "structure_after_r2SCAN": {"cell_angstrom": [10.5, 10.5, 29.0], "elements": "O O O Si O O O Si Si Si O O O O Si O O O O O O O O O O Si Si O O O Si Si O Si O O Si O O O Si Si Si O Si O O Si O O O O O O O O Si O Si O O Si Si O Si O Si Si O Si O O O Hf O O Hf O O Hf O O O Hf O O Hf Hf Hf O O Hf Hf O O O Hf Hf O O O O O O O Hf O Hf Hf Hf O O O O O O O Hf O O Hf O O Hf O Hf O O O Hf Hf O Hf O O O O O O O O Hf Hf O O Ge O O Ag Ge O Ge Ag O O O O Ag O Ge Ag O", "tags": "100111011010110110000010100110101110001000001010011100100010110000110111221221111112122221112211212222122111121212221111221121111111212112222121111111111111111111", "positions_angstrom": [[4.122, 0.754, 13.122], [8.244, 7.063, 5.235], [1.873, 1.411, 7.054], [0.075, 1.25, 12.124], [9.448, 1.79, 13.214], [2.578, 6.18, 10.159], [1.326, 9.439, 7.323], [8.574, 6.702, 12.069], [9.686, 2.608, 9.664], [7.905, 9.722, 8.53], [8.221, 1.033, 18.446], [9.821, 8.393, 6.513], [7.308, 7.593, 11.501], [1.575, 1.327, 12.8], [4.308, 3.884, 6.444], [2.263, 9.246, 12.711], [6.064, 2.576, 9.512], [9.495, 9.501, 8.86], [7.973, 9.884, 5.32], [5.726, 4.216, 5.72], [7.394, 2.097, 5.587], [3.8, 10.243, 7.548], [1.729, 6.461, 16.967], [7.485, 3.846, 7.637], [7.345, 5.851, 9.349], [7.238, 3.66, 6.024], [0.405, 1.994, 6.804], [0.224, 2.28, 10.858], [8.305, 5.196, 12.549], [1.698, 5.361, 7.79], [3.239, 5.258, 11.324], [2.68, 9.256, 8.171], [4.009, 3.991, 10.632], [2.613, 0.205, 13.316], [8.405, 1.758, 10.125], [7.784, 0.582, 7.65], [1.443, 4.853, 6.26], [3.001, 4.612, 5.749], [1.095, 9.0, 16.631], [8.394, 4.509, 5.245], [8.338, 4.94, 8.495], [3.43, 1.327, 7.444], [1.965, 6.646, 8.729], [0.536, 7.417, 8.786], [6.878, 1.322, 10.168], [4.382, 4.26, 8.047], [9.369, 4.183, 9.51], [0.031, 8.687, 7.916], [7.431, 8.528, 7.492], [2.431, 9.567, 9.721], [0.926, 6.795, 13.793], [6.317, 1.292, 11.649], [0.649, 3.451, 6.167], [0.347, 5.81, 5.456], [6.878, 10.206, 9.703], [4.195, 2.248, 6.356], [9.213, 5.822, 5.772], [9.158, 5.789, 7.398], [4.862, 6.331, 13.703], [9.852, 1.128, 5.923], [2.1, 4.802, 12.373], [1.003, -0.338, 15.594], [8.248, 0.815, 6.096], [3.086, 7.684, 8.111], [8.273, 8.459, 6.077], [10.147, 2.132, 8.199], [1.31, 5.229, 13.759], [4.599, 3.227, 9.323], [3.798, 1.894, 8.916], [5.807, 0.594, 13.004], [0.034, 4.293, 14.058], [4.381, 6.102, 12.154], [8.968, 0.291, 21.222], [5.044, 9.127, 21.923], [5.259, 4.837, 14.378], [3.771, 1.985, 23.12], [5.244, 5.448, 21.61], [5.111, 8.87, 19.798], [9.259, 7.172, 20.743], [8.704, 2.928, 18.919], [9.643, 4.901, 19.56], [7.147, -0.236, 13.84], [2.129, 3.659, 18.215], [2.664, 7.01, 22.867], [8.241, 2.346, 15.434], [0.876, 3.661, 21.427], [5.138, 1.915, 21.58], [7.598, 0.248, 22.758], [0.206, 5.657, 21.41], [-0.013, 9.745, 14.382], [5.015, 3.359, 17.119], [3.688, -0.28, 19.183], [2.424, 3.664, 22.73], [3.225, 8.965, 23.315], [8.661, 2.968, 20.923], [6.898, 6.252, 20.518], [-0.194, 1.859, 21.687], [1.405, 8.135, 18.376], [5.843, 7.396, 22.412], [6.692, 5.235, 23.108], [3.63, 3.568, 21.084], [6.158, 3.633, 21.203], [7.451, 4.337, 18.215], [8.558, 8.769, 22.72], [0.97, 7.606, 21.957], [0.317, 8.496, 12.696], [3.469, 8.365, 17.943], [4.901, 7.174, 18.709], [8.68, 3.806, 14.032], [7.819, 6.87, 22.282], [6.58, 6.669, 17.665], [8.967, 1.918, 23.24], [4.66, 1.692, 19.461], [1.293, 1.994, 23.292], [1.394, 5.419, 23.171], [0.948, 0.002, 21.752], [7.703, 8.514, 18.937], [8.203, 6.487, 18.977], [7.86, 5.043, 15.383], [4.683, 5.316, 19.444], [10.055, 9.098, 21.159], [3.698, 7.038, 21.209], [2.017, 9.42, 19.719], [6.313, 4.907, 16.66], [5.982, 9.805, 23.498], [4.01, 3.499, 18.942], [1.223, 6.373, 19.525], [2.714, 0.895, 17.764], [10.118, 3.4, 17.447], [0.531, 5.149, 18.054], [8.797, 0.602, 14.965], [6.014, 2.099, 13.908], [7.73, 3.561, 22.605], [0.225, 0.989, 16.166], [6.261, 0.186, 21.194], [10.136, 9.3, 19.028], [3.653, 7.056, 14.521], [6.492, 2.0, 23.088], [9.122, 5.294, 22.618], [3.648, 0.188, 21.244], [3.849, 5.276, 23.129], [1.0, 1.943, 17.865], [2.523, 0.384, 22.891], [4.416, 5.946, 16.885], [6.135, 7.274, 13.966], [3.026, 6.144, 15.878], [9.668, 6.6, 17.515], [8.536, 9.714, 16.449], [4.0, 9.254, 10.97], [8.576, 9.822, 18.224], [9.992, 7.131, 11.446], [6.924, 8.52, 12.991], [9.058, 7.217, 15.556], [0.112, 1.82, 19.544], [10.238, 10.206, 11.774], [8.679, 7.855, 13.471], [2.456, 0.133, 14.968], [5.535, 6.792, 8.801], [5.547, 9.477, 12.373], [4.572, 3.107, 14.13], [3.755, 1.853, 16.088], [2.341, 4.781, 14.986]]}, "run_times": ["melt and quench of 2 cells with the learned potential PET-MAD, 64 runs (162 atoms): 2,078 to 6,622 s each on 4 vCPUs (AMD EPYC, Intel Xeon).", "r²SCAN relaxation, 127 runs (162 atoms): 109 to 910 s each on 16 vCPUs (AMD EPYC, Intel Xeon).", "HSE06 single point, 3 runs (162 atoms): 580 to 706 s each on 16 vCPUs (AMD EPYC)."]}